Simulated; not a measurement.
{"formula": "Ag3Cd2PuO6", "space_group": "C2/m", "property": "relaxed structure and formation energy", "method": {"name": "r²SCAN+U (U = 1 eV on Pu)", "program": "dft", "known_error": "On 18 oxides and halides of Np and Pu in our tests, each left out of the fit of its elements' energies, it missed measured formation enthalpies by 0.04 eV per atom on average, but, partly against estimated enthalpies, it put some halides 0.05 to 0.27 too low."}, "notes": ["A learned potential took the relaxation's first steps, and DFT finished it. No distortion of lower symmetry was looked for, except any that an order of spins or orbitals brings, so the crystal may be unstable against one.", "The values with spin–orbit coupling rest on a further run, with no atom moved and the spins started along c. All the others leave it out.", "The hull is built from a list of measured and predicted phases of these elements, in the same method. Most of those were relaxed by a learned potential and then loosely by DFT, which in a few left the potential's cell as it was.", "The energies of the metals with a U, and of O₂, F₂ and Cl₂, each have a shift that is fitted to measured formation enthalpies.", "The density takes Pu's mass number as 244.", "A label such as Ag1 counts that element's sites, in the structure's order.", "The formation energy is relative to fcc Ag, hcp Cd, Pu's fitted energy and O₂'s fitted energy.", "Our list of phases has no other structure of this formula, so none was compared.", "The moments on plutonium are the spins alone, without the orbital moment, which opposes the spin and is usually as large or larger. The real moments on plutonium, and their order, may be quite different, or they may vanish.", "Plutonium has no stable isotope, so this crystal is radioactive.", "Its gap is called direct or indirect in the zone of the magnetic cell, which is twice as large as the crystal's primitive cell and folds its bands.", "The formation energy isn't corrected for spin–orbit coupling.", "In our tests on NpO₂ and PuO₂, the gap in r²SCAN+U was 0.9 to 1.4 eV too narrow (against the measured gaps in McCleskey et al., J. Appl. Phys. 113, 013515, 2013).", "r²SCAN+U can choose the wrong magnetic order, or give one to a crystal that really has none."], "caution": "Some of these results are doubtful; see the notes after them.", "structure": {"cell": {"a": 5.88, "b": 10.21, "c": 6.662, "beta": 107.37}, "sites": [["Ag", "2a", 0, 0, 0], ["Ag", "4g", 0, 0.3453, 0], ["Cd", "4h", 0, 0.1667, 0.5], ["Pu", "2d", 0, 0.5, 0.5], ["O", "4i", 0.1264, 0, 0.3235], ["O", "8j", 0.0971, 0.3428, 0.3238]], "relaxed_in": "r²SCAN+U (U = 1 eV on Pu)", "before_relaxation": {"source": "a calculated one from the Alexandria database", "space_group": "C2/m", "cell": {"a": 5.934, "b": 10.371, "c": 6.668, "beta": 105.65}, "sites": [["Ag", "2a", 0, 0, 0], ["Ag", "4g", 0, 0.3475, 0], ["Cd", "4h", 0, 0.1667, 0.5], ["Pu", "2d", 0, 0.5, 0.5], ["O", "4i", 0.1342, 0, 0.3234], ["O", "8j", 0.1021, 0.3443, 0.3246]]}}, "values": {"formation_energy_eV_per_atom": -1.39, "energy_above_hull_meV_per_atom": 44, "band_gap_eV": 1.14, "gap_is_direct": false, "least_direct_gap_eV": 1.16, "density_g_per_cm3": 7.73, "volume_Å3_per_atom": 15.9, "magnetic_order": "antiferromagnetic", "kind_of_order_is_decided_in_this_method": true, "net_moment_μB_per_formula_unit": 0.0, "band_gap_with_spin_orbit_eV": 1.25, "dimensions_of_bonding": 3, "is_polar": false, "nearest_neighbours_Å": {"Ag–O": 2.06, "Pu–O": 2.16, "Cd–O": 2.31}, "neighbours": {"Ag1": "2 O at 2.06 Å (180° apart)", "Ag2": "2 O at 2.06 Å (179° apart) and 1 Ag at 3.16 Å", "Cd": "6 O at 2.31 Å [CdO₆ octahedron, angles 78 to 99°]", "Pu": "6 O at 2.16 Å [PuO₆ octahedron, angles 84 to 96°]", "O1": "1 Ag at 2.06 Å, 1 Pu at 2.16 Å and 2 Cd at 2.31 Å", "O2": "1 Ag at 2.06 Å, 1 Pu at 2.16 Å and 2 Cd at 2.31 Å"}, "shortest_distances_of_other_pairs_Å": {"Cd–Cd": 3.4, "Cd–Pu": 3.4, "Ag–Pu": 3.69, "Ag–Cd": 3.73}, "lowest_mixture_of_other_formulas": [{"formula": "CdO", "space_group": "Fm-3m", "share_of_atoms": 0.333, "formation_energy_eV_per_atom": -1.331, "structure_is_from": "the Materials Project"}, {"formula": "Ag2O", "space_group": "Pn-3m", "share_of_atoms": 0.25, "formation_energy_eV_per_atom": -0.197, "structure_is_from": "the Materials Project"}, {"formula": "PuO2", "space_group": "Fm-3m", "share_of_atoms": 0.25, "formation_energy_eV_per_atom": -3.613, "structure_is_from": "the Materials Project"}, {"formula": "AgO", "space_group": "P2_1/c", "share_of_atoms": 0.167, "formation_energy_eV_per_atom": -0.23, "structure_is_from": "the Materials Project"}], "energy_above_that_mixture_meV_per_atom": 44}, "notes_on_the_results": {"notes": ["Through its 6 O, Cd shares edges with 3 Cd and 3 Pu. Through its 6 O, Pu shares edges with 6 Cd. That count leaves out Ag.", "Occupations of the f shells' natural orbitals, out of 1 for each spin, with U = 1 eV on Pu: Pu, majority 0.99 × 3, 0.33 × 2, 0.31, 0.01 and minority 0.21, 0.20, 0.19, 0.08, 0.07 × 2, 0.01. These 5f orbitals are found without spin–orbit coupling, which would mix them, so the real states are combinations of them.", "The electrons with a U may settle in several states, and this is the lowest that a search found in this cell.", "Its band edges weren't searched for again with spin–orbit coupling, so its gap with that may be too wide."]}, "run_times": {"relaxation_and_ground_state": ["The learned potential PET-OMat, first guess at the structure, which DFT may not use (12 atoms): 10 s on 4 vCPUs (Intel Xeon).", "r²SCAN+U single point, 9 runs: from 34 s (24 atoms, 18 k-points, spin-polarised, light settings) to 76 s (12 atoms, 80 k-points, spin-polarised, light settings) on 4 vCPUs (Intel Xeon), summing to 7.6 min.", "r²SCAN+U single point, 10 runs (spin-polarised): from 16 s (24 atoms, 40 k-points, light settings) to 72 s (24 atoms, 120 k-points) on 16 vCPUs (Intel Xeon), summing to 5.6 min.", "r²SCAN+U search for the lowest filling of the orbitals, 2 runs (spin-polarised, light settings): 32 s (24 atoms, 9 k-points) and 6.4 min (12 atoms, 18 k-points) on 4 vCPUs (Intel Xeon).", "r²SCAN+U relaxation, 2 runs (12 atoms, spin-polarised): 57 s (100 k-points, 2 steps) and 66 s (48 k-points, 6 steps) on 16 vCPUs (Intel Xeon).", "r²SCAN+U single point with band energies, 3 runs (24 atoms, spin-polarised): from 31 s (16 k-points, bands at 11 k-points) to 2.5 min (120 k-points, bands at 80 k-points) on 16 vCPUs (Intel Xeon), summing to 5.4 min.", "r²SCAN+U+SOC single point with band energies (24 atoms, 16 k-points, bands at 11 k-points): 5.7 min on 16 vCPUs (Intel Xeon).", "Together these used 6.0 vCPU-hours."]}}